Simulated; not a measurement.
{"formula": "Ag2Co2GeO6", "space_group": "C2/m", "property": "relaxed structure and formation energy", "method": {"name": "r²SCAN+U (U = 2.3 eV on Co)", "program": "dft", "known_error": "On oxides and halides with a U in our tests, it missed measured formation enthalpies by 0.03 eV per atom and volumes by 1% on average. Its competing phases and elements may have used any of our builds. Put on one zero, their energies agreed within 0.13 meV per atom in nine of ten, but about one magnetic run in fifty ended in another state."}, "notes": ["A learned potential took the relaxation's first steps, and DFT finished it. No distortion of lower symmetry was looked for, except any that an order of spins or orbitals brings, so the crystal may be unstable against one.", "The hull is built from a list of measured and predicted phases of these elements, in the same method. Most of those were relaxed by a learned potential and then loosely by DFT, which in a few left the potential's cell as it was.", "The energies of the metals with a U, and of O₂, F₂ and Cl₂, each have a shift that is fitted to measured formation enthalpies.", "A label such as O1 counts that element's sites, in the structure's order.", "The formation energy is relative to fcc Ag, Co's fitted energy, diamond Ge and O₂'s fitted energy.", "Our list of phases has no other structure of this formula, so none was compared.", "r²SCAN+U puts Cu's and Ag's filled d levels too high, so such a compound's gap is typically 0.8 to 1.5 eV too narrow, and can close."], "structure": {"cell": {"a": 4.937, "b": 8.486, "c": 6.372, "beta": 112.97}, "sites": [["Ag", "4g", 0, 0.3276, 0], ["Co", "4h", 0, 0.3331, 0.5], ["Ge", "2c", 0, 0, 0.5], ["O", "4i", 0.4123, 0, 0.6686], ["O", "8j", 0.0814, 0.1674, 0.3322]], "relaxed_in": "r²SCAN+U (U = 2.3 eV on Co)", "before_relaxation": {"source": "a calculated one from the Alexandria database", "space_group": "C2/m", "cell": {"a": 5.019, "b": 8.582, "c": 6.347, "beta": 109.87}, "sites": [["Ag", "4g", 0, 0.326, 0], ["Co", "4h", 0, 0.3329, 0.5], ["Ge", "2c", 0, 0, 0.5], ["O", "4i", 0.4002, 0, 0.6674], ["O", "8j", 0.096, 0.1685, 0.3338]]}}, "values": {"formation_energy_eV_per_atom": -1.134, "energy_above_hull_meV_per_atom": 69, "band_gap_eV": 1.87, "gap_is_direct": false, "least_direct_gap_eV": 2.33, "density_g_per_cm3": 6.79, "volume_Å3_per_atom": 11.17, "magnetic_order": "none", "dimensions_of_bonding": 3, "is_polar": false, "nearest_neighbours_Å": {"Co–O": 1.9, "Ge–O": 1.9, "Ag–O": 2.41}, "neighbours": {"Ag": "6 O (2 at 2.41, 2 at 2.46 and 2 at 2.83 Å) and 3 Ag (2 at 2.80 and 1 at 2.93 Å)", "Co": "6 O (2 at 1.90, 2 at 1.92 and 2 at 1.93 Å) [CoO₆ octahedron, angles 83 to 97°]", "Ge": "6 O (2 at 1.90 and 4 at 1.91 Å) [GeO₆ octahedron, angles 84 to 96°]", "O1": "1 Ge at 1.90 Å, 2 Co at 1.93 Å and 2 Ag at 2.46 Å", "O2": "2 Co at 1.90 and 1.92 Å, 1 Ge at 1.91 Å and 2 Ag at 2.41 and 2.83 Å"}, "shortest_distances_of_other_pairs_Å": {"Co–Ge": 2.83, "Co–Co": 2.83, "Ag–Co": 3.19, "Ag–Ge": 3.5}, "lowest_mixture_of_other_formulas": [{"formula": "AgCoO2", "space_group": "P6_3/mmc", "share_of_atoms": 0.727, "formation_energy_eV_per_atom": -0.935, "structure_is_from": "the Materials Project"}, {"formula": "GeO2", "space_group": "P4_2/mnm", "share_of_atoms": 0.273, "formation_energy_eV_per_atom": -1.917, "structure_is_from": "the Materials Project"}], "energy_above_that_mixture_meV_per_atom": 69}, "notes_on_the_results": {"notes": ["Through its 6 O, Ag shares edges with 3 Ag, 4 Co and 2 Ge, and corners with 4 Co and 2 Ge. Through its 6 O, Co shares edges with 4 Ag, 3 Co and 3 Ge, and corners with 4 Ag. Through its 6 O, Ge shares edges with 4 Ag and 6 Co, and corners with 4 Ag.", "This is the lowest state found from six collinear starts. With the two compared states relaxed and with the full k-points, this state lies 310 meV per Co below parallel spins.", "Occupations of the d shells' natural orbitals, out of 1 for each spin, with U = 2.3 eV on Co: Co, 0.99 × 3, 0.33 × 2 in both spins.", "A run that starts from free atoms' orbitals, with high parallel spins, ends instead in a metal with moments of 1.9 μB. That lies 164 meV per atom above the lowest state that a search of the orbitals finds, with both on a starting guess that a learned potential had relaxed and DFT hadn't.", "The band gap is indirect, from a point near k = (0.19, 0.76, −0.01) to Γ. The least direct gap lies at Γ. Here k is in the reciprocal axes of the conventional cell."]}, "run_times": {"relaxation_and_ground_state": ["The learned potential PET-OMat, first guess at the structure, which DFT may not use (11 atoms): 8 s on 4 vCPUs (AMD EPYC).", "r²SCAN+U single point, 12 runs (11 atoms): from 7 s (48 k-points, light settings) to 50 s (135 k-points, spin-polarised, light settings) on 4 vCPUs (Intel Xeon), summing to 5.0 min.", "r²SCAN+U single point, 5 runs (spin-polarised): from 17 s (22 atoms, 72 k-points, light settings) to 33 s (11 atoms, 300 k-points) on 16 vCPUs, summing to 2.1 min.", "r²SCAN+U search for the lowest filling of the orbitals, 2 runs (11 atoms, 3×3×3 k-mesh, spin-polarised, light settings): 3.5 to 7.1 min each on 4 vCPUs (Intel Xeon).", "r²SCAN+U relaxation (11 atoms, 100 k-points, 7 steps): 28 s on 4 vCPUs (Intel Xeon).", "r²SCAN+U relaxation, 4 runs (11 atoms, spin-polarised): from 18 s (144 k-points, 2 steps) to 2.4 min (294 k-points, 16 steps) on 16 vCPUs, summing to 3.9 min.", "r²SCAN+U single point with band energies (11 atoms, 288 k-points, bands at 167 k-points): 9 s on 16 vCPUs (AMD EPYC).", "r²SCAN+U single point with band energies, 2 runs (11 atoms, 288 k-points): 17 s (bands at 28 k-points) and 18 s (bands at 15 k-points) on 4 vCPUs (Intel Xeon).", "Together these used 2.8 vCPU-hours."]}}